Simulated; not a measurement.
{"formula": "CuCoGeS4", "space_group": "Imma", "property": "electronic permittivity and Born charges", "method": {"name": "HSE06 perturbation theory, with the ions held, on the structure from r²SCAN", "program": "dft", "known_error": "In our tests of HSE06 on 19 crystals without moments, the electronic permittivity was typically 2% from the measured one, and at worst 35% too low."}, "notes": ["The structure's stability wasn't tested in HSE06.", "The remaining notes are on the crystal's structure and ground state.", "r²SCAN puts Cu's and Ag's filled d levels too high, so such a compound's gap is typically 0.6 to 1.1 eV too narrow, and can close."], "caution": "Some of these results are doubtful; see the notes after them.", "values": {"electronic_permittivity": null, "refractive_index": null, "principal_refractive_indices": null, "birefringence": null, "reflectance_below_the_gap": null, "electronic_polarisability_Å3_per_formula_unit": null, "electronic_permittivity_tensor": null, "born_charges_e": null}, "structure": {"cell": {"a": 6.868, "b": 6.904, "c": 9.647}, "sites": [["Cu", "4e", 0, 0.25, 0.6311], ["Co", "4c", 0.25, 0.25, 0.25], ["Ge", "4a", 0, 0, 0], ["S", "8h", 0, 0.0291, 0.2451], ["S", "8i", 0.2424, 0.25, 0.0147]], "relaxed_in": "r²SCAN", "starting_structure": "a calculated one from the Alexandria database"}, "ground_state": {"method": "r²SCAN", "program": "dft", "energy_above_hull_meV_per_atom": 0, "magnetic_order": "none"}, "notes_on_the_results": {"notes": ["The numbers that follow are only as calculated, and are too unsure to count as results. The response to a field didn't converge with the k-points of our usual mesh, and no finer one was run.", "Electronic permittivity ε∞, with the ions held: 9.87 along a, 9.30 along b and 9.48 along c, with a mean of 9.55. Well below the gap and above the vibrations, the mean gives a refractive index of 3.090, and the birefringence is 0.092.", "Born charges in e, as means over directions: Cu +0.29, Co +0.34 (principal values −0.21, −0.06 and +1.29), Ge +3.92 (principal values +2.50, +3.32 and +5.93), S1 −0.87 (principal values −1.25, −1.08 and −0.27), S2 −1.41 (principal values −1.73, −1.45 and −1.05).", "Where the gap without exact exchange is narrow or closed, as it is here, HSE06's electronic permittivity can be far off."]}, "run_times": {"this_property": ["HSE06 single point (14 atoms, 48 k-points): 20 s on 16 vCPUs (AMD EPYC).", "HSE06 DFPT permittivity and Born charges with their ground state (14 atoms, 48 k-points): 18 min on 32 vCPUs (Intel Xeon).", "Together these used 9.5 vCPU-hours."]}}